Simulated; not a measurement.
{"formula": "NaTlPuCl6", "space_group": "P-31c", "property": "relaxed structure and formation energy", "method": {"name": "r²SCAN+rVV10", "program": "dft", "known_error": "On compounds of Pa to Cm in our tests, with or without rVV10, it missed over 50 measured formation enthalpies by 0.07 to 0.08 eV per atom and 147 volumes by 2.2% on average."}, "notes": ["A learned potential took the relaxation's first steps, and DFT finished it. No distortion of lower symmetry was looked for, except any that an order of spins or orbitals brings, so the crystal may be unstable against one.", "The values with spin–orbit coupling rest on a further run, with no atom moved and the spins started along c. All the others leave it out. With Pa to Cm we haven't tested the coupling's effect on the formation energy against measurement, and it can differ much between functionals and between programs.", "The hull is built from a list of measured and predicted phases of these elements, in the same method. Most of those were relaxed by a learned potential and then loosely by DFT, which in a few left the potential's cell as it was.", "In our tests the cohesive energies of Th to Cm missed by up to 1 eV per atom.", "Without spin–orbit coupling, which lowers free atoms of Tl, Pb, Bi and Po, the cohesive energy is too high.", "The density takes Pu's mass number as 244.", "The formation energy is relative to bcc Na, hcp Tl, distorted δ-Pu (not its usual form, antiferromagnetic in r²SCAN+rVV10, unlike the real metal) and Cl₂ molecules.", "Our list of phases has no other structure of this formula, so none was compared.", "A partly filled 5f shell has several states in r²SCAN, and a calculation can end in one that is up to 0.1 eV per atom above the lowest, with another gap and another ranking of the magnetic orders.", "The moments on plutonium are the spins alone, without the orbital moment, which opposes the spin and is usually as large or larger. The real moments on plutonium, and their order, may be quite different, or they may vanish.", "Plutonium has no stable isotope, so this crystal is radioactive.", "r²SCAN+rVV10 can choose the wrong magnetic order, or give one to a crystal that really has none."], "caution": "Some of these results are doubtful; see the notes after them.", "values": {"formation_energy_eV_per_atom": -1.94, "energy_above_hull_meV_per_atom": 21, "cohesive_energy_eV_per_atom": 3.61, "band_gap_eV": 0.99, "gap_is_direct": false, "least_direct_gap_eV": 1.05, "density_g_per_cm3": 4.09, "volume_Å3_per_atom": 30.89, "magnetic_order": "ferromagnetic", "kind_of_order_is_decided_in_this_method": false, "net_moment_μB_per_formula_unit": 4.0, "formation_energy_with_spin_orbit_eV_per_atom": -1.931, "band_gap_with_spin_orbit_eV": 0.98, "dimensions_of_bonding": 3, "is_polar": false, "nearest_neighbours_Å": {"Pu–Cl": 2.61, "Na–Cl": 2.77, "Tl–Cl": 3.13}, "neighbours": {"Na": "6 Cl at 2.77 Å [NaCl₆ octahedron, angles 78 to 95°]", "Tl": "6 Cl at 3.13 Å [TlCl₆ octahedron]", "Pu": "6 Cl at 2.61 Å [PuCl₆ octahedron, angles 84 to 94°]", "Cl": "1 Pu at 2.61 Å, 1 Na at 2.77 Å and 1 Tl at 3.13 Å"}, "lowest_mixture_of_other_formulas": [{"formula": "Tl2PuCl6", "space_group": "P2_1/c", "share_of_atoms": 0.5, "formation_energy_eV_per_atom": -1.772, "structure_is_by_analogy": true}, {"formula": "PuCl4", "space_group": "C2/c", "share_of_atoms": 0.278, "formation_energy_eV_per_atom": -2.151, "structure_is_by_analogy": true}, {"formula": "NaCl", "space_group": "Fm-3m", "share_of_atoms": 0.222, "formation_energy_eV_per_atom": -2.147, "structure_is_from": "the Materials Project"}], "energy_above_that_mixture_meV_per_atom": 21}, "structure": {"cell": {"a": 7.073, "c": 12.836}, "sites": [["Na", "2c", "1/3", "2/3", 0.25], ["Tl", "2b", 0, 0, 0], ["Pu", "2d", "2/3", "1/3", 0.25], ["Cl", "12i", 0.0176, 0.3778, 0.6346]], "relaxed_in": "r²SCAN+rVV10", "before_relaxation": {"source": "a calculated one from the Alexandria database", "space_group": "P-31c", "cell": {"a": 7.162, "c": 13.654}, "sites": [["Na", "2c", "1/3", "2/3", 0.25], ["Tl", "2b", 0, 0, 0], ["Pu", "2d", "2/3", "1/3", 0.25], ["Cl", "12i", 0.0258, 0.3771, 0.6407]]}}, "notes_on_the_results": {"notes": ["Through its 6 Cl, Na shares edges with 3 Pu, and corners with 6 Tl. Through its 6 Cl, Tl shares corners with 6 Na and 6 Pu. Through its 6 Cl, Pu shares edges with 3 Na, and corners with 6 Tl.", "The magnetic order is undecided, since the lowest states are too close to rank with confidence.", "A distortion to a lower symmetry strains the crystal by up to 1.4% and shifts atoms by up to 0.05 Å, which is averaged out in the structure that is given.", "The band gap runs from the top of the valence bands at Γ in the minority spin to the bottom of the conduction bands at M in the other. The least direct gap within one spin lies at a point near k = (0.35, −0.18, 0.06). r²SCAN puts the filled 5f levels of plutonium too high and the empty ones too low, so the real gap may be much wider than r²SCAN's, as it was by 1.5 to 2 eV in our tests of three dioxides. Here k is in the reciprocal axes of the conventional cell."]}, "run_times": {"relaxation_and_ground_state": ["The learned potential PET-OMat, first guess at the structure, which DFT may not use (18 atoms): 8 s on 4 vCPUs (Intel Xeon).", "r²SCAN+rVV10 single point, 13 runs (spin-polarised): from 25 s (18 atoms, 48 k-points, light settings) to 2.0 min (36 atoms, 24 k-points, light settings) on 16 vCPUs, summing to 14 min.", "r²SCAN+rVV10 relaxation, 7 runs (spin-polarised): from 68 s (18 atoms, 48 k-points, 2 steps) to 7.2 min (36 atoms, 8 k-points, 11 steps) on 16 vCPUs, summing to 30 min.", "r²SCAN+rVV10 single point with band energies, 3 runs (18 atoms, spin-polarised): from 46 s (24 k-points, bands at 19 k-points) to 71 s (75 k-points, bands at 37 k-points) on 16 vCPUs (AMD EPYC), summing to 3.1 min.", "r²SCAN+rVV10+SOC single point with band energies (18 atoms, 24 k-points, bands at 19 k-points): 13 min on 16 vCPUs (AMD EPYC).", "Together these used 16 vCPU-hours."]}}